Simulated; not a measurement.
{"formula": "Ba2CdZnAs2F2", "space_group": "P-4m2", "property": "relaxed structure and formation energy", "method": {"name": "r²SCAN", "program": "dft", "known_error": "On compounds other than oxides and halides in our tests, it missed measured formation enthalpies by 0.06 eV per atom and volumes by 1.6% on average. Its competing phases and elements may have used any of our builds. Put on one zero, their energies agreed within 0.13 meV per atom in nine of ten, but about one magnetic run in fifty ended in another state."}, "notes": ["A learned potential took the relaxation's first steps, and DFT finished it. No distortion of lower symmetry was looked for, except any that an order of spins or orbitals brings, so the crystal may be unstable against one.", "The hull is built from a list of measured and predicted phases of these elements, in the same method. Most of those were relaxed by a learned potential and then loosely by DFT, which in a few left the potential's cell as it was.", "A label such as F1 counts that element's sites, in the structure's order.", "Our list of phases has no other structure of this formula, so none was compared."], "structure": {"cell": {"a": 4.337, "c": 9.582}, "sites": [["Ba", "2g", 0, 0.5, 0.342], ["Cd", "1a", 0, 0, 0], ["Zn", "1b", 0.5, 0.5, 0], ["As", "2g", 0, 0.5, 0.8336], ["F", "1c", 0.5, 0.5, 0.5], ["F", "1d", 0, 0, 0.5]], "relaxed_in": "r²SCAN", "before_relaxation": {"source": "a calculated one from the Open Quantum Materials Database", "space_group": "P-4m2", "cell": {"a": 4.351, "c": 9.502}, "sites": [["Ba", "2g", 0, 0.5, 0.3392], ["Cd", "1a", 0, 0, 0], ["Zn", "1b", 0.5, 0.5, 0], ["As", "2g", 0, 0.5, 0.8305], ["F", "1c", 0.5, 0.5, 0.5], ["F", "1d", 0, 0, 0.5]]}}, "values": {"formation_energy_eV_per_atom": -2.088, "energy_above_hull_meV_per_atom": 18, "cohesive_energy_eV_per_atom": 3.85, "band_gap_eV": 0.91, "gap_is_direct": true, "least_direct_gap_eV": 0.91, "density_g_per_cm3": 5.9, "volume_Å3_per_atom": 22.53, "magnetic_order": "none", "dimensions_of_bonding": 3, "is_polar": false, "nearest_neighbours_Å": {"Ba–F": 2.64, "Cd–As": 2.69, "Zn–As": 2.69}, "neighbours": {"Ba": "4 F at 2.64 Å and 4 As at 3.50 Å [BaF₄As₄ square antiprism]", "Cd": "4 As at 2.69 Å and 4 Zn at 3.07 Å [CdAs₄ tetrahedron]", "Zn": "4 As at 2.69 Å and 4 Cd at 3.07 Å [ZnAs₄ tetrahedron]", "As": "2 Cd at 2.69 Å, 2 Zn at 2.69 Å and 4 Ba at 3.50 Å", "F1": "4 Ba at 2.64 Å", "F2": "4 Ba at 2.64 Å"}, "shortest_distances_of_other_pairs_Å": {"Ba–Cd": 3.93, "Ba–Zn": 3.93}, "lowest_mixture_of_other_formulas": [{"formula": "BaCdAsF", "space_group": "P4/nmm", "share_of_atoms": 0.5, "formation_energy_eV_per_atom": -2.093, "structure_is_from": "the Materials Project"}, {"formula": "BaZnAsF", "space_group": "P4/nmm", "share_of_atoms": 0.5, "formation_energy_eV_per_atom": -2.119, "structure_is_from": "the Materials Project"}], "energy_above_that_mixture_meV_per_atom": 18}, "notes_on_the_results": {"notes": ["Through its 4 As and 4 F, Ba shares faces with 4 Ba, edges with 4 Ba, 2 Cd and 2 Zn, and corners with 4 Ba, 4 Cd and 4 Zn. Through its 4 As, Cd shares edges with 4 Ba and 4 Zn, and corners with 8 Ba and 4 Cd (Cd–As–Cd 107°). Through its 4 As, Zn shares edges with 4 Ba and 4 Cd, and corners with 8 Ba and 4 Zn (Zn–As–Zn 107°).", "The formation energy is relative to bcc Ba, hcp Cd, hcp Zn, black As (not its usual form) and F₂ molecules.", "No moments survive from a start with parallel spins.", "The band gap is direct, at Γ.", "At its size, the gap in r²SCAN is typically 20 to 40% too narrow, by our tests, and can be under half the real one."]}, "run_times": {"relaxation_and_ground_state": ["The learned potential PET-MAD, first guess at the structure, which DFT may not use (8 atoms): 9 s on 4 vCPUs (Intel Xeon).", "r²SCAN single point, 3 runs (8 atoms): from 15 s (216 k-points) to 17 s (64 k-points, spin-polarised) on 4 vCPUs (Intel Xeon), summing to 48 s.", "r²SCAN relaxation (8 atoms, 100 k-points, 6 steps): 19 s on 4 vCPUs (Intel Xeon).", "r²SCAN single point with band energies, 4 runs (8 atoms, 128 k-points): from 11 s (bands at 4 k-points) to 19 s (bands at 72 k-points) on 4 vCPUs (Intel Xeon), summing to 60 s.", "Together these used 9.1 vCPU-minutes."]}}